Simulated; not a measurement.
{"formula": "Bi2MgTiO6", "space_group": "P1", "property": "piezoelectric response", "method": {"name": "r²SCAN, from the Berry phases and stresses of strained cells, the Born charges and the vibrations at Γ, at 0 K", "program": "dft", "known_error": "In our tests of r²SCAN on three crystals like wurtzite, d₃₃ was 2 to 20% from the measured one, and a soft crystal's coefficients, or those whose electrons' and atoms' parts largely cancel, can be much further off."}, "notes": ["The coefficients are the independent ones of one domain, in Voigt's notation, with x along a and y in the plane of a and b. e is for a held strain, and d for a free crystal. Both change sign in the inverted crystal.", "The values leave out spin–orbit coupling.", "The remaining notes are on the crystal's structure and ground state.", "With spin–orbit coupling a gap in r²SCAN is usually too narrow, so it needn't be nearer the real one than the gap without."], "structure": {"cell": {"a": 5.42, "b": 5.426, "c": 5.935, "alpha": 62.75, "beta": 64.53, "gamma": 88.65}, "sites": [["Bi", "1a", 0, 0, 0], ["Bi", "1a", 0.4697, 0.5579, -0.0047], ["Mg", "1a", 0.3232, 0.8434, 0.4232], ["Ti", "1a", 0.8179, 0.3208, 0.409], ["O", "1a", 0.1292, 0.644, 0.3057], ["O", "1a", 0.144, 0.1694, 0.2811], ["O", "1a", 0.1557, 0.6868, 0.8373], ["O", "1a", 0.6428, 0.646, 0.3012], ["O", "1a", 0.6451, 0.1497, 0.2929], ["O", "1a", 0.6525, 0.1139, 0.7907]], "relaxed_in": "r²SCAN", "starting_structure": "a calculated one from the Alexandria database"}, "values": {"largest_longitudinal_e_C_per_m2": 3.61, "largest_longitudinal_d_pC_per_N": 62.4, "largest_shear_d_pC_per_N": 96.2, "size_of_hydrostatic_d_pC_per_N": 38.2, "largest_longitudinal_g_mV_m_per_N": 271, "largest_thickness_coupling_k2_percent": 38.2, "largest_shear_thickness_coupling_k2_percent": 36.2, "largest_clamped_film_e31f_C_per_m2": 3.12, "largest_harvesting_figure_GPa": 23.6, "e_C_per_m2": {"e11": -3.12, "e12": -1.02, "e13": -0.17, "e14": -0.47, "e15": 1.72, "e16": -0.48, "e21": 0.82, "e22": -1.57, "e23": -0.34, "e24": 1.46, "e25": -0.13, "e26": -1.28, "e31": -0.03, "e32": -0.15, "e33": 1.69, "e34": -0.37, "e35": 0.59, "e36": -0.1}, "d_pC_per_N": {"d11": -26.6, "d12": -13.4, "d13": 15.1, "d14": -14.6, "d15": 55.3, "d16": -19.4, "d21": 9.3, "d22": -7.0, "d23": -17.0, "d24": 46.7, "d25": 6.0, "d26": -43.4, "d31": -14.6, "d32": -16.3, "d33": 55.7, "d34": -20.1, "d35": 4.1, "d36": 1.5}}, "ground_state": {"method": "r²SCAN", "program": "dft", "energy_above_hull_meV_per_atom": 25, "magnetic_order": "none"}, "notes_on_the_results": {"notes": ["Elastic constants, with the atoms free and no field: C₁₁ = 171, C₁₂ = 21.4, C₁₃ = 49.0, C₂₂ = 174, C₂₃ = 51.8, C₃₃ = 59.4, C₄₄ = 39.8, C₅₅ = 40.0 and C₆₆ = 39.9 GPa, among others.", "The longitudinal e is largest in size along (x, y, z) = (−0.96, 0.00, 0.28), at +3.61 C/m². Of that, −0.20 comes from the electrons with the atoms held, and +3.81 from the atoms' shifts.", "A plate's most nearly longitudinal thickness vibration has a coupling k² of up to 38.2%, with the plate's normal along (x, y, z) = (−0.58, −0.49, 0.66). Along it, the static permittivity with the cell held is 15.7, and the stiffness against stretching is 79 GPa. A shear thickness vibration's k² is up to 36.2%, with the normal along (x, y, z) = (0.71, 0.44, 0.54). Its motion is along (x, y, z) = (−0.32, −0.42, 0.85), with an e of 2.09 C/m² in size and a stiffness at zero field of 25.4 GPa. The static permittivity along that normal is 34.3.", "In a film that its substrate holds in the plane, the transverse coefficient e₃₁,f, which is the charge on its faces for a stretch in the plane, is up to 3.12 C/m² in size, with the film's normal along (x, y, z) = (0.70, −0.06, 0.71). With that normal, e₃₁,f is −3.12 C/m² for a stretch along (x, y, z) = (−0.08, 0.98, 0.17), against −1.11 for one across that. Of the −3.12, +0.46 comes from the electrons with the atoms held, and −3.58 from the atoms' shifts. The harvesting figure e₃₁,f²/ε is up to 23.6 GPa, with the normal along (x, y, z) = (0.00, −0.41, 0.91), where e₃₁,f is 2.47 C/m² in size and the film's relative permittivity is 29.3.", "In size, the largest longitudinal d is 62.4 pC/N, along (x, y, z) = (0.14, −0.25, 0.96). The largest voltage coefficient g of a plate with electrodes on its faces, which is d over the free crystal's permittivity, both along its normal, is 271 mV m/N, along (x, y, z) = (−0.26, −0.13, 0.96). The largest shear coefficient of any cut is 96.2 pC/N in size, with the field along (x, y, z) = (0.65, −0.56, 0.51), and the shear in a plane that contains the field. The hydrostatic coefficient, which is the polarisation that an equal pressure on all sides gives, is 38.2 pC/N in size.", "The remaining notes are on the crystal's structure and ground state.", "Another structure of this formula, one from the Materials Project in space group R3, lies 11 meV per atom below the crystal.", "Without spin–orbit coupling, a wide gap in r²SCAN of an oxide of Bi is typically within about 10% of the measured edge of absorption."]}, "run_times": {"this_property": ["r²SCAN DFPT Γ-point phonons, permittivity and Born charges with their ground state (10 atoms, 72 k-points, further k-points of its own for the field's response): 56 s on 16 vCPUs (Intel Xeon).", "r²SCAN DFPT Γ-point phonons with their ground state (10 atoms, 294 k-points): 2.2 min on 16 vCPUs (Intel Xeon).", "r²SCAN single point with Berry-phase polarisation, 13 runs (10 atoms, 5×5×5 k-mesh): 26 to 29 s each on 4 vCPUs (Intel Xeon), summing to 6.1 min.", "Together these used 75 vCPU-minutes."]}}